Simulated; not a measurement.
{"molecule": "HfCpF3", "what": "How (cyclopentadienyl)trifluorohafnium ionises, takes up an electron and breaks into ions, in the gas", "formula": "C5H5F3Hf", "ligands": {"Cp": "cyclopentadienyl"}, "about": "Each species is calculated as one molecule in vacuum, in its lowest form found. Molecules are chosen to fill series, and some have never been made.", "series": ["The ions of MCpF3, in the gas", "The ions of HfF3X, in the gas", "The ions of HfCpX3, in the gas", "The ions of HfCp₄₋ₙFₙ, in the gas", "The ions of HfCpFₙ, in the gas", "Ions by the loss of Cp from MCpF3, in the gas", "Ions by the loss of X from HfF3X, in the gas", "Ions by the loss of Cp from HfCpX3, in the gas", "Ions by the loss of Cp from HfCpFₙ, in the gas", "Ions by the loss of F from MCpF3, in the gas", "Ions by the loss of F from HfF3X, in the gas", "Ions by the loss of X from HfCpX3, in the gas", "Ions by the loss of F from HfCp₄₋ₙFₙ, in the gas", "Ions by the loss of F from HfCpFₙ, in the gas"], "method": {"program": "PySCF 2.15.1, with density fitting. Our own code converges most of its orbitals, by direct minimisation, moves the atoms, and does some of its sums in a faster order.", "structures": "Relaxed in ωB97X-D3(BJ) and def2-TZVP (def2-SVP on C and H past 12 atoms), with core potentials beyond Kr, and with diffuse s and p functions for an anion. Differences of its forces gave the harmonic vibrations. Hirshfeld's charges and spins rest on spherical, spin-restricted Hartree–Fock atoms in their ground configurations, with fractional fillings.", "search": "A neutral's shapes, conformers and spins were searched with the learned potential OrbMol-v2, and then with DFT. Each ion was relaxed in its likely spins, first in def2-SVP, from the neutral's structure, from forms that the potential proposed and, with up to 8 atoms, from stretched and bent ones. It's the lowest form that any start reached, even if its bonds changed. Other isomers weren't searched for, and may lie lower.", "energies": "Differences of single points on those structures, with all electrons and scalar relativity (X2C), in x2c-TZVPPall with diffuse s, p and d functions (on H, x2c-TZVPall with a diffuse s). Each electronic state is the lowest found in ωB97X-D3(BJ), and the other methods start from it. Open shells are unrestricted, and so is a singlet where that was found to lower it. The main method is ωB97M-V, whose VV10 term is added after convergence, and B2GP-PLYP is a double hybrid. Each species has the spin that is lowest in ωB97M-V, unless all three other functionals put another lower. PBE0, and r²SCAN more so, tend to spread a hole or an extra electron too widely, which makes such ions too stable. An anion counts only if it holds its electron, in ωB97M-V and at its own structure, since the energy of one that doesn't depends on the basis.", "shared_terms": "Every method's value includes the same spin–orbit shift, from two-component X2C with Boettger's screening, in a split-valence basis, with 30% exact and 70% non-collinear Slater exchange, whose spin part is scaled where a transition metal's spin would otherwise change. In tests that scaling itself lowered a state by up to 0.14 eV (2% of an ionisation energy), and which states had it isn't recorded. The shift can also miss much of a degenerate level's lowering, which matters most in small radicals of heavy metals. Adiabatic values and thresholds are for 0 K, with the same unscaled zero-point energies. Vertical ones have none. An affinity is positive where the anion lies below the neutral.", "neutrals_whose_search_was_refined_in_PBE0-D3(BJ)_in_dft": ["HfCpF3", "HfF3", "Cp", "HfCpF2"]}, "checks_against_measurements": ["On 24 measured vertical ionisation energies of transition metals' compounds (d⁰ and d¹⁰ halides and oxides, metallocenes and two carbonyls), ωB97M-V is off by a mean of 0.22 eV (2.3%), which passes the limit of 5% that was set beforehand, as do its trends. It had no case like this one, so this counts as unchecked.", "On 23 measured adiabatic ionisation energies of transition metals' compounds (small oxides, carbonyls, Cp compounds and three monofluorides), ωB97M-V is off by a mean of 0.22 eV (2.9%), which passes the limit of 5% that was set beforehand, as do its trends. It had no case like this one, so this counts as unchecked.", "On 36 measured adiabatic electron affinities of transition metals' compounds (mostly oxides and carbonyls, with only two halides), ωB97M-V is off by a mean of 0.20 eV (9.8%), which passes the limit of 12% that was set beforehand, as do its trends. It had no case like this one, so this counts as unchecked.", "On 14 measured vertical detachment energies (two thirds of them of metal halides' closed-shell anions), ωB97M-V is off by a mean of 0.13 eV (2.7%), but that is too few to judge. It gave no value for 1 more. Its mean signed error is -2.0%, and its largest is 0.22 eV. Its differences between related molecules are 17% off, and 5 of the 5 that are clearly not zero have the right sign. The other methods' mean errors are PBE0-D3(BJ) 11.1% on 14, r²SCAN-D4 15.0% on 14, B2GP-PLYP-D3(BJ) 5.4% on 14, CCSD(T) 1.2% on 14.", "On 16 measured thresholds of dissociative ionisation (of halomethanes, three hydrides and three carbonyls), ωB97M-V is off by a mean of 0.25 eV (2.1%), which passes the limit of 3% that was set beforehand, as do its trends. It had no case like this one, so this counts as unchecked.", "Vertical affinities and the other thresholds have no check of their own."], "check_of_the_search": "120 of these molecules, of up to 25 atoms, were drawn at random and calculated again from other starts, with twice the search. Of 63 main-group ones, 59 kept their ionisation energies and adiabatic affinity within 0.05 eV (about 0.5% of an ionisation energy), and in 1 a value changed by over 0.2 eV or only one search found the ion. Of 57 with a transition metal, 54 kept their ionisation energies and adiabatic affinity within 0.05 eV (about 0.5% of an ionisation energy), and in none a value changed by over 0.2 eV or only one search found the ion.", "check_in_a_second_code": "Psi4 1.11 repeated ωB97M-V's single points for 56 small molecules drawn at random, from its own first guess and with no search for the electronic state. Of 99 adiabatic ionisation energies and affinities, 88 agree within 0.02 eV (about 0.2% of an ionisation energy, or 1% of an affinity), and 9 differ by over 0.1 eV. In 8 of those Psi4's total energies are the higher, as they would be if it stopped in a higher state. The median difference is 0.3 meV. ", "ionisation": {"vertical_ionisation_energy": {"eV": {"ωB97M-V": 9.87, "PBE0-D3(BJ)": 9.8, "r²SCAN-D4": 9.66, "B2GP-PLYP-D3(BJ)": 9.9}, "agreement": "They agree on its sign, and span 0.24 eV (2% of ωB97M-V's).", "of_which_eV": {"spin–orbit": -0.04}}, "adiabatic_ionisation_energy": {"eV": {"ωB97M-V": 9.33, "PBE0-D3(BJ)": 9.27, "r²SCAN-D4": 9.16, "B2GP-PLYP-D3(BJ)": 9.37}, "agreement": "They agree on its sign, and span 0.21 eV (2% of ωB97M-V's).", "of_which_eV": {"zero-point": -0.09, "spin–orbit": -0.01}}, "the_ion's_relaxation_from_the_neutral's_structure_in_ωB97M-V_eV": -0.49, "the_orbital_that_is_emptied_in_ωB97M-V": {"percent_on": {"C 2p": 86, "Hf 5d": 7, "F 2p": 5}, "rms_radius_Å": 1.8, "without_that_electron_it_is_a": "doublet"}}, "attachment": {"adiabatic_electron_affinity": {"eV": {"ωB97M-V": -0.15, "PBE0-D3(BJ)": -0.11, "r²SCAN-D4": -0.06, "B2GP-PLYP-D3(BJ)": -0.15}, "agreement": "They agree on its sign, and span 0.09 eV (60% of ωB97M-V's).", "of_which_eV": {"zero-point": 0.06, "spin–orbit": -0.03}}, "anion's_vertical_detachment_energy": {"eV": {"ωB97M-V": 1.18, "PBE0-D3(BJ)": 1.25, "r²SCAN-D4": 1.31, "B2GP-PLYP-D3(BJ)": 1.18}, "agreement": "They agree on its sign, and span 0.13 eV (11% of ωB97M-V's).", "of_which_eV": {"spin–orbit": 0.01}}, "the_extra_electron's_orbital_in_the_relaxed_anion_in_ωB97M-V": {"percent_on": {"Hf 5d": 56, "Hf 6s": 26, "C 2p": 7, "F 2p": 5, "beyond the free atoms' filled and partly filled shells": 6}, "rms_radius_Å": 1.9, "without_that_electron_it_is_a": "singlet"}, "notes": ["At the neutral's structure, HfCpF3⁻ isn't bound in these calculations, so no vertical affinity is given.", "In ωB97M-V the anion lies above the neutral and a free electron, so it's at best metastable.", "With its dipole of 3.6 D in ωB97M-V, the neutral may hold an electron very weakly at its own structure, farther out than these bases reach."]}, "breaking": {"a_threshold_is": "The least energy that an electron has to bring, for two parts at rest in their lowest forms. An ion can appear later than that, since no barrier or rate of breaking is calculated, and attachment happens only at the molecule's resonances, which aren't calculated either. A negative threshold means that the step gives out energy. To break a bond into neutrals or an ion pair, an electron usually has to excite the molecule first, which can take several eV more than the energy given. Only the breaks that are listed were calculated, and another, such as one within a ligand or the loss of H2 or HX, may need less.", "breaks": [{"parts": [{"species": "HfF3", "name": "hafnium trifluoride", "spins": {"HfF3": "doublet", "HfF3⁺": "singlet", "HfF3⁻": "singlet"}, "in_ωB97M-V_eV": {"adiabatic ionisation energy": 7.99, "adiabatic electron affinity": 1.24}}, {"species": "Cp", "name": "cyclopentadienyl radical", "spins": {"Cp": "doublet", "Cp⁺": "triplet", "Cp⁻": "singlet"}, "in_ωB97M-V_eV": {"adiabatic ionisation energy": 8.32, "adiabatic electron affinity": 1.78}}], "thresholds": [{"bond dissociation energy at 0 K": "HfCpF3 → HfF3 + Cp", "eV": {"ωB97M-V": 4.43, "PBE0-D3(BJ)": 4.26, "r²SCAN-D4": 4.2, "B2GP-PLYP-D3(BJ)": 4.48}, "agreement": "They agree on its sign, and span 0.28 eV (6% of ωB97M-V's).", "of_which_eV": {"zero-point": -0.2, "spin–orbit": 0.04}}, {"dissociative ionisation": "e⁻ + HfCpF3 → HfF3⁺ + Cp + 2 e⁻", "eV": {"ωB97M-V": 12.43, "PBE0-D3(BJ)": 12.31, "r²SCAN-D4": 12.24, "B2GP-PLYP-D3(BJ)": 12.54}, "agreement": "They agree on its sign, and span 0.30 eV (2% of ωB97M-V's).", "of_which_eV": {"zero-point": -0.18, "spin–orbit": 0.0}, "dissociation_energy_of_HfCpF3⁺_into_these_in_ωB97M-V_eV": 3.1}, {"dissociative ionisation": "e⁻ + HfCpF3 → HfF3 + Cp⁺ + 2 e⁻", "eV": {"ωB97M-V": 12.75, "PBE0-D3(BJ)": 12.5, "r²SCAN-D4": 12.39, "B2GP-PLYP-D3(BJ)": 12.67}, "agreement": "They agree on its sign, and span 0.36 eV (3% of ωB97M-V's).", "of_which_eV": {"zero-point": -0.12, "spin–orbit": 0.04}, "dissociation_energy_of_HfCpF3⁺_into_these_in_ωB97M-V_eV": 3.42}, {"dissociative attachment": "e⁻ + HfCpF3 → HfF3⁻ + Cp", "eV": {"ωB97M-V": 3.19, "PBE0-D3(BJ)": 3.13, "r²SCAN-D4": 3.18, "B2GP-PLYP-D3(BJ)": 3.25}, "agreement": "They agree on its sign, and span 0.12 eV (4% of ωB97M-V's).", "of_which_eV": {"zero-point": -0.22, "spin–orbit": 0.05}, "dissociation_energy_of_HfCpF3⁻_into_these_in_ωB97M-V_eV": 3.04}, {"dissociative attachment": "e⁻ + HfCpF3 → HfF3 + Cp⁻", "eV": {"ωB97M-V": 2.65, "PBE0-D3(BJ)": 2.53, "r²SCAN-D4": 2.51, "B2GP-PLYP-D3(BJ)": 2.65}, "agreement": "They agree on its sign, and span 0.14 eV (5% of ωB97M-V's).", "of_which_eV": {"zero-point": -0.2, "spin–orbit": 0.04}, "dissociation_energy_of_HfCpF3⁻_into_these_in_ωB97M-V_eV": 2.5}, {"ion pair": "e⁻ + HfCpF3 → HfF3⁺ + Cp⁻ + e⁻", "eV": {"ωB97M-V": 10.64, "PBE0-D3(BJ)": 10.58, "r²SCAN-D4": 10.55, "B2GP-PLYP-D3(BJ)": 10.7}, "agreement": "They agree on its sign, and span 0.15 eV (1% of ωB97M-V's).", "of_which_eV": {"zero-point": -0.17, "spin–orbit": 0.0}}]}, {"parts": [{"species": "HfCpF2", "name": "(cyclopentadienyl)difluorohafnium", "spins": {"HfCpF2": "doublet", "HfCpF2⁺": "singlet", "HfCpF2⁻": "singlet"}, "in_ωB97M-V_eV": {"adiabatic ionisation energy": 6.69, "adiabatic electron affinity": 0.47}}, {"species": "F", "name": "fluorine atom", "spins": {"F": "doublet", "F⁺": "triplet", "F⁻": "singlet"}, "in_ωB97M-V_eV": {"adiabatic ionisation energy": 17.43, "adiabatic electron affinity": 3.34}}], "thresholds": [{"bond dissociation energy at 0 K": "HfCpF3 → HfCpF2 + F", "eV": {"ωB97M-V": 6.76, "PBE0-D3(BJ)": 6.57, "r²SCAN-D4": 6.72, "B2GP-PLYP-D3(BJ)": 6.74}, "agreement": "They agree on its sign, and span 0.19 eV (3% of ωB97M-V's).", "of_which_eV": {"zero-point": -0.08, "spin–orbit": 0.01}}, {"dissociative ionisation": "e⁻ + HfCpF3 → HfCpF2⁺ + F + 2 e⁻", "eV": {"ωB97M-V": 13.44, "PBE0-D3(BJ)": 13.31, "r²SCAN-D4": 13.54, "B2GP-PLYP-D3(BJ)": 13.47}, "agreement": "They agree on its sign, and span 0.23 eV (2% of ωB97M-V's).", "of_which_eV": {"zero-point": -0.06, "spin–orbit": 0.0}, "dissociation_energy_of_HfCpF3⁺_into_these_in_ωB97M-V_eV": 4.12}, {"dissociative ionisation": "e⁻ + HfCpF3 → HfCpF2 + F⁺ + 2 e⁻", "eV": {"ωB97M-V": 24.19, "PBE0-D3(BJ)": 24.0, "r²SCAN-D4": 24.25, "B2GP-PLYP-D3(BJ)": 24.11}, "agreement": "They agree on its sign, and span 0.25 eV (1% of ωB97M-V's).", "of_which_eV": {"zero-point": -0.08, "spin–orbit": 0.02}, "dissociation_energy_of_HfCpF3⁺_into_these_in_ωB97M-V_eV": 14.86}, {"dissociative attachment": "e⁻ + HfCpF3 → HfCpF2⁻ + F", "eV": {"ωB97M-V": 6.29, "PBE0-D3(BJ)": 6.14, "r²SCAN-D4": 6.32, "B2GP-PLYP-D3(BJ)": 6.19}, "agreement": "They agree on its sign, and span 0.18 eV (3% of ωB97M-V's).", "of_which_eV": {"zero-point": -0.13, "spin–orbit": 0.02}, "dissociation_energy_of_HfCpF3⁻_into_these_in_ωB97M-V_eV": 6.14}, {"dissociative attachment": "e⁻ + HfCpF3 → HfCpF2 + F⁻", "eV": {"ωB97M-V": 3.42, "PBE0-D3(BJ)": 3.35, "r²SCAN-D4": 3.44, "B2GP-PLYP-D3(BJ)": 3.39}, "agreement": "They agree on its sign, and span 0.09 eV (3% of ωB97M-V's).", "of_which_eV": {"zero-point": -0.08, "spin–orbit": 0.02}, "dissociation_energy_of_HfCpF3⁻_into_these_in_ωB97M-V_eV": 3.28}, {"ion pair": "e⁻ + HfCpF3 → HfCpF2⁺ + F⁻ + e⁻", "eV": {"ωB97M-V": 10.11, "PBE0-D3(BJ)": 10.09, "r²SCAN-D4": 10.26, "B2GP-PLYP-D3(BJ)": 10.11}, "agreement": "They agree on its sign, and span 0.17 eV (2% of ωB97M-V's).", "of_which_eV": {"zero-point": -0.06, "spin–orbit": 0.01}}]}], "notes": ["In ωB97M-V the lowest dissociative ionisation here is e⁻ + HfCpF3 → HfF3⁺ + Cp + 2 e⁻, at 12.43 eV. It's the lowest in the other methods too.", "In ωB97M-V the lowest dissociative attachment here is e⁻ + HfCpF3 → HfF3 + Cp⁻, at 2.65 eV. It's the lowest in the other methods too."]}, "structures": [{"species": "HfCpF3", "spin": "singlet", "in_ωB97X-D3(BJ)": {"parts": [{"part": "Hf", "count": 1, "Hirshfeld_charge_e": 0.81}, {"part": "Cp", "count": 1, "distances_Å": {"Hf–C": [2.494, 2.497, 2.5, 2.501, 2.502]}, "Hirshfeld_charge_e": 0.05}, {"part": "F", "count": 3, "distances_Å": {"Hf–F": 1.921}, "Hirshfeld_charge_e": -0.28}], "angles_degrees": {"Cp–Hf–F": [113, 114], "F–Hf–F": [105]}, "zero_point_energy_eV": 2.479, "atoms_Å": "Hf 0.000 0.000 0.000; C -0.774 2.298 -0.619; C -1.385 1.398 -1.532; C -0.363 0.823 -2.333; C 0.879 1.355 -1.905; C 0.624 2.268 -0.846; H -1.289 2.877 0.147; H -2.451 1.176 -1.597; H -0.507 0.075 -3.112; H 1.862 1.095 -2.300; H 1.378 2.828 -0.291; F -1.103 0.214 1.557; F 1.789 -0.197 0.672; F -0.468 -1.726 -0.702"}}, {"species": "HfCpF3⁺", "spin": "doublet", "⟨S²⟩_in_ωB97M-V": 0.76, "starts_relaxed": {"by the learned potential": 24, "by DFT": 2}, "in_ωB97X-D3(BJ)": {"parts": [{"part": "Hf", "count": 1, "Hirshfeld_charge_e": 0.95, "Hirshfeld_spin": 0.07}, {"part": "Cp", "count": 1, "distances_Å": {"Hf–C": [2.583, 2.633, 2.639, 2.64, 2.641]}, "Hirshfeld_charge_e": 0.74, "Hirshfeld_spin": 0.89}, {"part": "F", "count": 3, "distances_Å": {"Hf–F": 1.883}, "Hirshfeld_charge_e": -0.23, "Hirshfeld_spin": 0.0}], "angles_degrees": {"Cp–Hf–F": [106, 107, 113], "F–Hf–F": [108, 109, 113]}, "zero_point_energy_eV": 2.393, "atoms_Å": "Hf 0.000 0.000 0.000; C -0.805 2.351 -0.707; C -1.359 1.498 -1.687; C -0.257 0.897 -2.469; C 0.920 1.438 -2.016; C 0.590 2.394 -0.939; H -1.358 2.942 0.025; H -2.423 1.310 -1.854; H -0.387 0.173 -3.275; H 1.928 1.235 -2.384; H 1.314 3.027 -0.418; F -0.914 0.359 1.606; F 1.838 -0.173 0.370; F -0.749 -1.543 -0.777"}}, {"species": "HfCpF3⁻", "spin": "doublet", "⟨S²⟩_in_ωB97M-V": 0.75, "starts_relaxed": {"by the learned potential": 24, "by DFT": 2}, "in_ωB97X-D3(BJ)": {"parts": [{"part": "Hf", "count": 1, "Hirshfeld_charge_e": 0.47, "Hirshfeld_spin": 0.75}, {"part": "Cp", "count": 1, "distances_Å": {"Hf–C": [2.498, 2.548, 2.558, 2.613, 2.622]}, "Hirshfeld_charge_e": -0.39, "Hirshfeld_spin": 0.18}, {"part": "F", "count": 2, "distances_Å": {"Hf–F": 2.0}, "Hirshfeld_charge_e": -0.36, "Hirshfeld_spin": 0.02}, {"part": "F", "count": 1, "distances_Å": {"Hf–F": 1.987}, "Hirshfeld_charge_e": -0.37, "Hirshfeld_spin": 0.03}], "angles_degrees": {"Cp–Hf–F": [102, 156], "F–Hf–F": [86, 138]}, "zero_point_energy_eV": 2.42, "atoms_Å": "Hf 0.000 0.000 0.000; C -0.672 2.482 -0.468; C -1.347 1.651 -1.397; C -0.375 1.039 -2.240; C 0.901 1.535 -1.838; C 0.713 2.412 -0.744; H -1.139 3.036 0.347; H -2.419 1.450 -1.405; H -0.575 0.387 -3.090; H 1.865 1.227 -2.245; H 1.507 2.891 -0.172; F -1.727 0.064 1.007; F 1.955 -0.027 0.420; F 0.019 -1.942 0.421"}}], "run_times": ["ωB97X-D3(BJ) relaxations of a neutral species, with its vibrations, and its single points in four functionals and with spin–orbit coupling, and its ions at that structure, its Hartree–Fock orbitals and its dipole in small fields, in PySCF, 2 runs (13 to 14 atoms): 990 to 1,083 s each on 8 vCPUs (AMD EPYC).", "search over the ions' shapes, conformers and spins, with the learned potential OrbMol-v2, 4 runs (4 to 14 atoms): 23 to 75 s each on 4 vCPUs (AMD EPYC, Intel Xeon).", "ωB97X-D3(BJ) relaxations of a cation, with its vibrations, and its single points in four functionals and with spin–orbit coupling, in PySCF, 2 runs (13 to 14 atoms): 675 to 1,576 s each on 8 vCPUs (AMD EPYC).", "ωB97X-D3(BJ) relaxations of an anion, with its vibrations, and its single points in four functionals and with spin–orbit coupling, in PySCF, 2 runs (13 to 14 atoms): 1,029 to 2,933 s each on 8 vCPUs (AMD EPYC).", "ωB97X-D3(BJ) relaxations of a neutral species, with its vibrations, and its single points in four functionals and with spin–orbit coupling, and its ions at that structure, its Hartree–Fock orbitals and its dipole in small fields, in PySCF, 3 runs (1 to 10 atoms): 14 to 519 s each on 4 vCPUs (AMD EPYC).", "ωB97X-D3(BJ) relaxations of a cation, with its vibrations, and its single points in four functionals and with spin–orbit coupling, in PySCF, 3 runs (1 to 10 atoms): 10 to 537 s each on 4 vCPUs (AMD EPYC).", "ωB97X-D3(BJ) relaxations of an anion, with its vibrations, and its single points in four functionals and with spin–orbit coupling, in PySCF, 3 runs (1 to 10 atoms): 13 to 441 s each on 4 vCPUs (AMD EPYC)."]}